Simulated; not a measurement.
{"formula": "Tl2U2HfTe6", "space_group": "C2/m", "property": "Bader charges", "method": {"name": "r²SCAN+rVV10, with Bader's analysis of the density", "program": "our DFT code", "known_error": "In our tests on over 100 crystals, our DFT code's and VASP's mean charges of an element differed by 0.01 e in the median, and by about 0.3 e at most, in perchlorates, where our DFT code's match a calculation with all the electrons."}, "notes": ["A Bader charge is not an oxidation state: in a salt it's usually smaller, and in an alloy it also counts how the atoms share the space.", "Our own script averages the atoms' charges, and gives any maximum of the density on a bond between two like atoms of a non-metal or metalloid to those atoms.", "Electrons between the atoms, as in an electride, count as an atom's unless the density has a maximum there.", "The values leave out spin–orbit coupling.", "The remaining notes are on the crystal's structure and ground state.", "A partly filled 5f shell has several states in r²SCAN, and a calculation can end in one that is up to 0.1 eV per atom above the lowest, with another gap and another ranking of the magnetic orders. In our tests, r²SCAN's volumes for metals with moments on uranium ran from 4% too small to 7% too large.", "DFT can miss strong correlation in the 5f bands of uranium, so the real states at the Fermi level may be quite different.", "r²SCAN+rVV10 can give a metal moments that are too large, or that the real one lacks, and can choose the wrong order."], "caution": "The crystal's structure or ground state is in some doubt; see the notes after the results.", "values": {"mean_charges_e": {"Tl": 0.5, "U": 1.67, "Hf": 1.82, "Te": -1.03}, "mean_basin_volumes_Å3": {"Tl": 32.3, "U": 24.1, "Hf": 15.6, "Te": 43.8}}, "structure": {"cell": {"a": 7.542, "b": 13.015, "c": 8.495, "beta": 108.09}, "sites": [["Tl", "4g", 0, 0.1732, 0], ["U", "4h", 0, 0.3317, 0.5], ["Hf", "2c", 0, 0, 0.5], ["Te", "4i", 0.2364, 0, 0.2834], ["Te", "8j", 0.2341, 0.1536, 0.7178]], "relaxed_in": "r²SCAN+rVV10", "starting_structure": "a calculated one from the Alexandria database"}, "ground_state": {"method": "r²SCAN+rVV10", "program": "our DFT code", "energy_above_hull_meV_per_atom": 38, "magnetic_order": "ferromagnetic", "kind_of_order_is_decided_in_this_method": false}, "notes_on_the_results": {"notes": ["The remaining notes are on the crystal's structure and ground state.", "The ground state's moments on uranium are the spins alone, without the orbital moments that spin–orbit coupling brings. The real moments on uranium, and their order, may be quite different, and in many such metals they vanish.", "The magnetic order is undecided, since an order that lay near or below parallel spins in rougher runs has no final run on this structure.", "The gap depends on the magnetic order: on the k-points of the final runs in r²SCAN+rVV10, an order with opposed spins at +13.3 meV per U has a gap of about 0.4 eV, where the given order has none.", "The ground state's bands, in r²SCAN+rVV10, touch or overlap only slightly, and that functional can close a real gap.", "Spin–orbit coupling takes the ground state's density of states at the Fermi level from 0.04 to 0.12 per eV per atom."]}, "run_times": {"this_property": ["Our DFT code, r²SCAN+rVV10 single point with Bader charges, with its SCF unconverged (22 atoms, 120 k-points, spin-polarised): 33 min on 16 vCPUs (Intel Xeon).", "Our DFT code, r²SCAN+rVV10 single point with Bader charges (22 atoms, 120 k-points, spin-polarised): 39 min on 32 vCPUs (Intel Xeon).", "Together these used 30 vCPU-hours."]}}